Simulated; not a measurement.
{"step": "CH3N(CH3)CH2CHCH2* → N(CH3)2* + CH2CHCH2*", "face": "θ-CuAl₂(001)", "about": "Part of a network of reactions for the thermal atomic layer deposition of CuAl2 on itself. The slab was cut from the crystal at rev-vdW-DF2's lattice (a = 6.044, c = 4.870 Å), and is 7.1 Å thick, with its lowest 55% of atoms held and Al outermost. In rev-vdW-DF2 it had the lowest surface energy of 29 endings of 9 low-index faces that aren't polar, each in its smallest cell, at chemical potentials midway between those of the film's equilibria with its two neighbouring solids. In rev-vdW-DF2's tests of this slab with Cl, CO and an adatom, a finer k-mesh than the energies' moved an energy of adsorption by up to 0.07 eV (5.8%), a wider cell (where the site was the same) by 0.02 eV (1.8%), and more held layers by 0.10 eV (8.0%), where the percentages are of those energies' mean size. The film is taken to be this form of the crystal, though it may grow in another, or be amorphous.", "method": "Plane-wave PAW DFT in our DFT code. rev-vdW-DF2 made the structures and vibrations, from starts that learned potentials proposed, and r²SCAN+rVV10, optB88-vdW and RPBE are single points on those structures. optB88-vdW is close kin to rev-vdW-DF2, so their agreement shows little, and RPBE has no dispersion, so it binds large fragments too weakly. A star marks what is adsorbed. Each fragment is alone in its cell on a clean face, where a film that grows is crowded and rough. Energies are electronic, with no zero-point energy unless they say so. The slab is Al64Cu24, with its lowest 48 atoms held, in a cell of 1.46 nm² by 25 Å, with a dipole correction. Its k-mesh is 3×3 for structures and 3×3 for energies, which are extrapolated from a Gaussian smearing of 0.2 eV. Each energy had a search for lower electronic states. rev-vdW-DF2's also tested for a magnet, and the other methods have spin only where it found one. Wavenumbers are with the slab held still, so by the reduced mass the stretch of a bond to one of its atoms is too low, by up to about half where that atom is much the lighter. Reactants and products are each at their lowest found, and apart, from runs that aren't among those timed here. Free molecules and solids were relaxed in rev-vdW-DF2 too, in cells and meshes of their own, and each method has one cutoff for them and the slab. Atoms count as bonded within 1.22 times the sum of their covalent radii plus 0.1 Å, and hollows of different stacking aren't told apart.", "search": "The learned potential PET-MAD began 18 scans and 40 guesses with the bonds half made, and refined the lowest, which it also tried at 24 other places. Another learned potential climbed from 32 copies of the lowest tops. DFT tried 2 of the lowest paths, and a lower one may exist. Moves between sites and conformers are taken to be faster than the step. One calculator jumped between all these structures, which is the likely cause of any warning on its trajectory's energy.", "known_errors": ["Against 15 barriers of small molecules on Ru, Rh, Ir and NiAl, derived from measurements (three are those of functionals that match molecular beams, one of them RPBE), the mean absolute error was 0.41 eV (46% of the mean size) in rev-vdW-DF2, 0.50 (55%) in r²SCAN+rVV10, 0.35 (39%) in optB88-vdW and 0.16 (18%) in RPBE. On average rev-vdW-DF2 put the 7 from the gas 0.56 eV (77%) too low, the 5 splittings on the surface 0.29 eV (31%) too low and the 3 recombinations 0.28 eV (22%) too high. In rev-vdW-DF2, 29 differences between them of over 0.2 eV (0.87 on average) were 58% off, and 86% had the right sign. So rev-vdW-DF2 missed our pass mark (0.2 eV and 25%, with differences under 50% off and 85% right in sign). RPBE met it. Trends between faces are barely tested. No measured case had a halogen, a precursor or a large ligand, or was on Mo or a silicide.", "A random 162 steps were searched again on PET-MAD alone, about three times as hard and from another seed. In rev-vdW-DF2 its top was over 0.1 eV lower (about 14% of a typical barrier) in 24, and that much higher in 11. Only 10 of the lower ones were converged saddles that lead to the products, and those were at most 0.5 eV lower.", "As a test of the program alone, VASP made r²SCAN+rVV10 single points on the same structures for 1099 steps of smaller fragments without spin. Its barriers differed from our DFT code's by a mean 0.004 eV (0.6% of their mean size), and by at most 0.03."], "outcome": "The top is a saddle that was converged on DFT's forces, with a negative curvature along its mode. DFT relaxations from its two sides gave the structures before and after it. Those could stop at 0.05 eV/Å, so either may be a shelf and no true minimum.", "top_above_the_reactants_eV": {"rev-vdW-DF2": 0.91, "r²SCAN+rVV10": 1.02, "optB88-vdW": 0.85, "RPBE": 0.81, "range": "0.21 eV, 23% of their mean size (0.17 eV without RPBE)"}, "top_above_the_free_molecule_eV": {"rev-vdW-DF2": -1.02, "r²SCAN+rVV10": -1.03, "optB88-vdW": -1.18, "RPBE": 0.05, "range": "1.23 eV, 150% of their mean size (0.16 eV without RPBE)", "signs": "differ, but only by RPBE's"}, "reaction_energy_eV": {"rev-vdW-DF2": -0.5, "r²SCAN+rVV10": -0.77, "optB88-vdW": -0.55, "RPBE": -0.55, "range": "0.27 eV, 46% of their mean size (0.27 eV without RPBE)", "signs": "agree"}, "rates": {"about": "By transition-state theory, at kT/h over the highest in free energy of the top and the two sides, with no tunnelling, diffusion or count of equivalent paths. Where two fragments meet, a constant is per site, and is to be multiplied by both coverages. The adsorbate's atoms vibrate harmonically on a rigid slab, with imaginary modes and those under 50 cm⁻¹ raised to that, which understates the entropy of what is loosely bound.", "°C": [200, 300, 400], "forward": {"rev-vdW-DF2_zero_point_change_to_the_top_eV": -0.11, "rev-vdW-DF2_prefactor_over_the_top_at_300_°C_per_s": "3.3e+13", "log10_rate_constant_per_s": {"rev-vdW-DF2": [4.9, 6.5, 7.6], "r²SCAN+rVV10": [3.7, 5.5, 6.8], "optB88-vdW": [5.5, 7.0, 8.1], "RPBE": [6.0, 7.4, 8.4], "range": [2.3, 1.9, 1.6], "range_without_RPBE": [1.8, 1.5, 1.3]}}, "backward": {"rev-vdW-DF2_zero_point_change_to_the_top_eV": 0.03, "rev-vdW-DF2_prefactor_over_the_top_at_300_°C_per_s": "5.6e+12", "log10_rate_constant_per_s": {"rev-vdW-DF2": [-2.6, 0.1, 2.0], "r²SCAN+rVV10": [-6.7, -3.3, -0.9], "optB88-vdW": [-2.6, 0.1, 2.0], "RPBE": [-2.2, 0.5, 2.3], "range": [4.5, 3.8, 3.2], "range_without_RPBE": [4.1, 3.4, 2.9]}}, "from_the_gas": {"about": "Of an ideal gas that is trapped at every collision, and then either leaves or takes this step, on 15 sites a nm².", "collisions_per_site_and_s_at_10_Pa": [8800.0, 8000.0, 7300.0], "log10_chance_per_collision": {"rev-vdW-DF2": [0.0, 0.0, 0.0], "r²SCAN+rVV10": [0.0, 0.0, 0.0], "optB88-vdW": [0.0, 0.0, 0.0], "RPBE": [-6.1, -6.0, -5.8], "range": [6.1, 6.0, 5.8], "range_without_RPBE": [0.0, 0.0, 0.0]}}}, "in_rev-vdW-DF2": {"apart": {"CH3N(CH3)CH2CHCH2*": "C to 1 Al (×2); N to 1 Al", "CH2CHCH2*": "C to 1 Al (×3)", "N(CH3)2*": "N to 2 Al"}, "along_the_path": {"before": {"eV_against_the_top_on_the_structures_mesh": -0.65, "parting_C6–N9_Å": 1.53, "bonded": "C to 1 Al (×2); N to 1 Al"}, "top": {"eV_against_the_top_on_the_structures_mesh": 0.0, "parting_C6–N9_Å": 2.16, "bonded": "C to 1 Al (×2); N to 1 Al"}, "after": {"eV_against_the_top_on_the_structures_mesh": -0.95, "parting_C6–N9_Å": 3.37, "bonded": "C to 1 Al (×2); N to 1 Al"}}, "at_the_top": {"bonds_to_the_slab_Å": {"C1–Al(s)": [2.05], "C4–Al(s)": [2.17], "N9–Al(s)": [1.95]}, "own_bonds_Å": {"C1–C4": 1.52, "C4–C6": 1.41, "N9–C10": 1.47, "N9–C14": 1.47}, "bader_charge_e": -1.56, "bader_charges_e": {"C1": -0.61, "C4": -0.43, "C6": 0.04, "N9": -1.19, "C10": 0.31, "C14": 0.31}, "work_function_eV": {"clean": 4.06, "with_it": 3.66}, "largest_move_of_a_slab_atom_Å": 0.6, "wavenumbers_cm-1": "287i 62 84 130 137 203 223 234 266 286 302 335 354 426 486 525 588 727 819 894 898 1002 1015 1028 1063 1067 1115 1122 1150 1184 1197 1334 1373 1380 1402 1412 1428 1432 1444 1452 2874 2881 2889 2905 2921 2928 2949 2970 2976 3008 3107", "structure_Å": "C1 0.00 0.00 2.28; H2 -0.91 -0.47 2.70; H3 0.84 -0.29 2.94; C4 -0.15 1.51 2.26; H5 0.79 2.07 2.14; C6 -1.08 2.21 3.06; H7 -0.90 3.28 3.22; H8 -1.60 1.69 3.87; N9 -3.08 2.61 2.34; C10 -3.86 1.52 2.94; H11 -4.95 1.70 2.84; H12 -3.63 0.56 2.44; H13 -3.64 1.42 4.02; C14 -3.33 3.84 3.09; H15 -2.77 4.68 2.65; H16 -3.02 3.73 4.15; H17 -4.41 4.11 3.08; Al(s) 0.38 -0.84 0.45; Al(s) -0.49 1.99 0.17; Al(s) -3.29 2.78 0.41"}}, "notes": ["No barrier was sought between the gas and its adsorbed state."], "run_times": ["a search for a fragment's poses with the learned potential PET-MAD (105 atoms): 617 s on 16 vCPUs (AMD EPYC).", "a search for a step's saddles with the learned potential PET-MAD (105 atoms): 556 s on 16 vCPUs (Intel Xeon).", "rev-vdW-DF2 search for a saddle and its ends in our DFT code, with the learned potential PET-MAD choosing the steps (105 atoms): 927 s on 16 vCPUs (AMD EPYC).", "rev-vdW-DF2 relaxation of a slab in our DFT code (88 atoms): 45 s on 16 vCPUs (AMD EPYC).", "rev-vdW-DF2 single point on a slab in our DFT code, with a search for lower electronic states, 3 runs (88 to 105 atoms): 29 to 298 s each on 16 vCPUs (AMD EPYC).", "r²SCAN+rVV10 single point on a slab in our DFT code, with a search for lower electronic states, 2 runs (88 to 105 atoms): 112 to 165 s each on 16 vCPUs (AMD EPYC).", "optB88-vdW single point on a slab in our DFT code, with a search for lower electronic states, 2 runs (88 to 105 atoms): 32 to 115 s each on 16 vCPUs (AMD EPYC, Intel Xeon).", "RPBE single point on a slab in our DFT code, with a search for lower electronic states, 2 runs (88 to 105 atoms): 34 to 46 s each on 16 vCPUs (AMD EPYC).", "searches for saddles and their ends with a learned potential, and not DFT (105 atoms): 21 s on one shared H100.", "rev-vdW-DF2 force constants of an adsorbate by finite differences in our DFT code, 3 runs (105 atoms): 830 to 973 s each on 16 vCPUs (AMD EPYC, Intel Xeon)."]}